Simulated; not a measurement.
{"formula": "MnPO4·H2O", "space_group": "C2/c", "property": "lattice thermal conductivity", "of": {"temperature_K": 600}, "method": {"name": "the phonons' Boltzmann equation with three-phonon, four-phonon and isotope scattering but none by spins, and wave-like tunnelling between branches, on forces from r²SCAN+U", "program": "The DFT code, phono3py 4.13 and FourPhonon 1.3, with our own scripts for the force constants", "known_error": "In our tests near 300 K, some in PBEsol, crystals that were too anharmonic for this method or had imaginary modes came out at 0.3 to 4 times the measured value."}, "notes": ["The forces are those of the antiferromagnetic state that was calculated, at 0 K. Heat that the spins carry is left out, and so is their scattering of phonons. That scattering would lower the lattice's part, above all where the spins are disordered. In our test at 300 K, MnF₂, MnO and MnTe, and NiO and Fe₂O₃ with a U, came out at 0.7 to 1.4 times their measured conductivities, but Cr₂O₃ at 3.4 times.", "An element's sites are numbered in the order in which the structure lists them.", "Wavevectors q are in the reciprocal axes of the conventional cell.", "The remaining notes are on the crystal's structure and ground state.", "In our tests on oxides, the gap in r²SCAN with a U missed measured ones by 0.5 eV on average, and was about as often too wide as too narrow.", "r²SCAN+U can choose the wrong magnetic order, or give one to a crystal that really has none."], "caution": "Some of these results are doubtful; see the notes after them.", "values": {"conductivity_W_per_m_K": null}, "structure": {"cell": {"a": 6.864, "b": 7.574, "c": 7.396, "beta": 112.02}, "sites": [["Mn", "4c", 0.25, 0.25, 0], ["H", "8f", 0.088, 0.0238, 0.7033], ["P", "4e", 0, 0.4226, 0.25], ["O", "4e", 0, 0.8999, 0.25], ["O", "8f", 0.0368, 0.306, 0.0969], ["O", "8f", 0.1971, 0.461, 0.8452]], "relaxed_in": "r²SCAN+U (U = 1.7 eV on Mn)", "starting_structure": "a measured one from the Crystallography Open Database"}, "ground_state": {"method": "r²SCAN+U", "program": "dft", "energy_above_hull_meV_per_atom": 0, "magnetic_order": "antiferromagnetic"}, "notes_on_the_results": {"notes": ["The conductivity isn't settled, since the calculation gives its phonons a mean width of 11.5% of their frequencies, which is too wide for the method, whose limit is 8%. That width may be the method's error, since the crystal has stiff bonds, with phonons up to 3377 cm⁻¹, and where such bonds swing, as in a molecular ion, this method can overstate four-phonon scattering. Without four-phonon scattering, whose calculated rates are unsure once they are so high, the mean width would be 3.2%. The fitted force constants give no imaginary phonon.", "The solution itself came to 3.43 W/(m K), as a mean over directions. That and the figures below may be far off, and count as no values. In our tests, crystals that were too anharmonic mostly came out at 0.4 to 0.9 times their measured conductivities, but CuI at 4 times. The force constants were fitted to the forces in 40 randomly displaced supercells, with Born charges found by perturbation theory with PBEsol+U, on the crystal as relaxed in that, with a U of 3.9 eV on Mn.", "By direction, the solution came to 4.16 W/(m K) along a, 3.78 along b and 3.11 along c, and its principal values are 2.06, 3.78 and 4.43. The lowest lies 20° from the normal to a and b.", "The heat capacity is 3.26 MJ/(m³ K). In displacements as large as classical thermal motion's, the cubic forces are 21% of the harmonic ones. The strongest bonds set that figure, which says little of a loosely held atom. Over all the modes, most of which carry little heat, the phonons' widths are on average 11.5% of their frequencies, and would be 3.2% without four-phonon scattering. Four-phonon collisions make 32% of the scattering of those that carry the heat.", "Half of the heat is carried by phonons below 84 cm⁻¹, and nine tenths below 274, in a spectrum that reaches 3377 and whose widest gap runs from 1579 to 3298. Half is carried by free paths of over 7.0 nm, in modes that hold 1.4% of the heat capacity. Half is carried by phonons that are faster than 3.3 km/s, and half by those that live longer than 2.1 ps. These medians follow whichever modes still carry the heat, so more scattering can raise them. Those figures are of the mean over directions. In the worst one, half of the heat is carried by modes that hold 0.58% of the heat capacity, and the carriers' velocities have a median component that way of 2.0 km/s, and their lifetimes a median of 2.6 ps. In the best, those are 1.2%, 2.5 km/s and 1.8 ps.", "By frequency, in steps of 50 cm⁻¹ from zero, the shares of the heat are 20, 39, 18, 9, 3, 2, 2 and 3%, with 4% above 400. By branch, counted from the lowest at each wavevector, the first 6 carry 22, 23, 23, 5, 3 and 3%, and the other 48 together 20%.", "These are the 8 modes with the largest shares of the heat on this mesh of 350 wavevectors, each with its number of equivalent wavevectors, its frequency, speed and lifetime, and their joint share: branch 3 at q = (0, 1/5, 0), ×2, 55 cm⁻¹, 6.1 km/s, 10 ps, 4.1%; branch 3 at q = (0, 0, 1/5), ×2, 53 cm⁻¹, 6.2 km/s, 8.8 ps, 3.6%; branch 3 at q = (0, 1/5, 1/5), ×4, 73 cm⁻¹, 5.1 km/s, 4.4 ps, 2.0%; branch 1 at q = (0, 1/5, 0), ×2, 32 cm⁻¹, 3.5 km/s, 14 ps, 1.8%; branch 2 at q = (1/7, 0, 0), ×2, 30 cm⁻¹, 4.0 km/s, 13 ps, 1.7%; branch 2 at q = (1/7, 1/5, 0), ×4, 46 cm⁻¹, 4.1 km/s, 5.9 ps, 1.7%; branch 3 at q = (1/7, 0, −1/5), ×2, 74 cm⁻¹, 7.0 km/s, 3.2 ps, 1.7%; branch 3 at q = (1/7, 0, 0), ×2, 45 cm⁻¹, 6.3 km/s, 4.7 ps, 1.6%. The modes nearest Γ also stand for the longer waves that the mesh misses, so their shares, and those of the lowest frequencies, depend on the mesh. The four-phonon rates are sampled at random, so the lifetime and share of a mode that is scattered mostly that way can be far off.", "It would be 43% higher without four-phonon scattering, the same with one isotope of each element, and the same by relaxation times, which treat every collision as resisting the flow. Tunnelling between modes gives 30% of it, or 1.0 W/(m K), which is left out of the shares of the heat above. Our own correction for the longest sound waves, which phono3py's mesh samples poorly, gives 10% of the conductivity. In grains of 100 nm, whose walls scatter every phonon, it is 3.11 W/(m K), or 91% as much. That includes 1.0 W/(m K) of tunnelling, which was calculated again with the walls' scattering added to the modes' widths. Of the heat in those grains, tunnelling aside, half is carried below 93 cm⁻¹ and nine tenths below 311, and the lowest three branches carry 64%. With tunnelling, the conductivity within such a grain is 3.87 W/(m K) along a, 3.38 along b and 2.82 along c. Tunnelling isn't calculated again for the mean values without four-phonon scattering and with one isotope of each element, but is held at 1.0 W/(m K).", "By the fitted force constants, the lowest optical mode at Γ is 87 cm⁻¹, with 89% of its kinetic energy on O (60% on O2 and 24% on O3); and the lowest mode of the waves that double the cell, at q = (0, 0, 1/2), is 63 cm⁻¹, with 53% of its kinetic energy on O (31% on O2 and 19% on O3), 25% on Mn and 22% on P. A mode can be low because its atoms are heavy, so these shares needn't show which atom is held most loosely.", "At 600 K its phonons are strongly damped. Heat then also shifts their frequencies, which is left out, and can change the value by a third or more. The widths and the four-phonon share may be too high, and the conductivity too low, since the crystal has stiff bonds, with phonons up to 3377 cm⁻¹, and where such bonds swing, as in a molecular ion, this method can overstate four-phonon scattering. Hydrogen's zero-point motion is large, and its effect on the force constants is left out. In our test, r²SCAN gave LiH 1.5 times its measured conductivity, and NaH 3 times a pressed pellet's.", "A separate calculation of its harmonic spectrum, by frozen waves, found no imaginary mode at its own wavevectors."]}, "run_times": {"this_property": ["Drawing of randomly displaced supercells: 3 s on 4 vCPUs (AMD EPYC).", "r²SCAN+U single point, 44 runs (spin-polarised): from 18 s (108 atoms, 4 k-points) to 1.7 min (180 atoms, 2×2×2 k-mesh) on 16 vCPUs (AMD EPYC), summing to 32 min.", "PBEsol+U single point, 2 runs (36 atoms, 24 k-points, spin-polarised): 16 to 20 s each on 4 vCPUs (AMD EPYC).", "PBEsol+U single point (36 atoms, 120 k-points, spin-polarised): 18 s on 16 vCPUs (AMD EPYC).", "PBEsol+U search for the lowest filling of the orbitals (36 atoms, 8 k-points, spin-polarised, light settings): 12 s on 4 vCPUs (AMD EPYC).", "PBEsol+U relaxation (36 atoms, 24 k-points, spin-polarised, 8 steps): 16 s on 16 vCPUs (AMD EPYC).", "PBEsol+U single point with band energies, 2 runs (36 atoms, 120 k-points, spin-polarised): 24 s (bands at 35 k-points) and 33 s (bands at 78 k-points) on 16 vCPUs (AMD EPYC).", "PBEsol+U DFPT permittivity and Born charges with their ground state (36 atoms, 48 k-points, further k-points of its own for the field's response, spin-polarised): 49 s on 16 vCPUs (AMD EPYC).", "phono3py and FourPhonon, phonon Boltzmann transport with three-phonon scattering and randomly sampled four-phonon processes, after a fit of force constants to given forces (18 atoms, 350 three-phonon q-points): 4.8 min on 16 vCPUs (AMD EPYC).", "Together these used 11 vCPU-hours."]}}